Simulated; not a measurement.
{"formula": "Sr2InNbO6", "space_group": "P2_1/c", "property": "the electronic and static permittivities, Born charges and optical vibrations at Γ", "method": {"name": "the dielectric response, starting from the crystal as relaxed in BLYP", "program": "our DFT code", "run_in": "BLYP", "as_run": ["Our DFT code calculated the response to a field and the vibrations at Γ by perturbation theory in BLYP, for the relaxed crystal. The k-mesh may be coarse for the vibrations. It wasn't refined further, since a small error in their forces would change the static permittivity by under 4%."], "by_quantity": ["birefringence: BLYP, of the electrons alone, at long wavelengths; in size", "refractive index: BLYP, of the electrons alone, at long wavelengths"], "in_general": "Perturbation theory gives the electronic permittivity and, except in most magnets, the Born charges. Where it can't take the ground state's functional, another stands in. Harmonic vibrations give the ions' part. Against measurements, r²SCAN's electronic permittivity was typically 5% off (HSE06's 2%), at worst 31% high or 66% low, and the top frequency 3%. Across 120 crystals, r²SCAN's static permittivity was typically 4% off below 20, and 21% above. Our DFT code gives the electrons' response and force constants. A repeat uses VASP. Our own scripts take slopes where runs give only forces or Berry phases, impose symmetry and sum rules, find the modes, and apply Gonze and Lee's formulas."}, "notes": ["Our DFT code calculated the response to a field and the vibrations at Γ by perturbation theory in BLYP, for the relaxed crystal. The k-mesh may be coarse for the vibrations. It wasn't refined further, since a small error in their forces would change the static permittivity by under 4%."], "values": {"electronic_permittivity": 4.71, "static_permittivity": 31.6, "refractive_index": 2.171, "birefringence": 0.01, "lowest_optical_vibration_at_Γ_in_cm⁻¹": 86, "highest_vibration_at_Γ_without_the_longitudinal_shift_in_cm⁻¹": 720, "highest_vibration_at_Γ_with_the_longitudinal_shift_in_cm⁻¹": 720}, "structure": {"cell": {"a": 5.825, "b": 5.895, "c": 10.116, "beta": 125.23}, "sites": [["Sr", "4e", 0.242, 0.0351, 0.7493], ["In", "2a", 0, 0, 0], ["Nb", "2d", 0.5, 0, 0.5], ["O", "4e", 0.1873, 0.2021, 0.4624], ["O", "4e", 0.2582, 0.7252, 0.4585], ["O", "4e", 0.3369, 0.0209, 0.262]], "relaxed_in": "BLYP", "starting_structure": "a measured one from the Crystallography Open Database"}, "notes_on_the_results": {"notes": ["Electronic permittivity ε∞, with the ions held: 4.72 along b, and from 4.68 to 4.73 in the plane of a and c, with a mean of 4.71. Well below the gap and above the vibrations, the mean gives a refractive index of 2.171, and the birefringence is 0.010.", "Born charges in e, as means over directions: Sr +2.51, In +4.19, Nb +6.77, O1 −2.65 (principal values −4.29, −1.87 and −1.81), O2 −2.67 (principal values −4.36, −1.84 and −1.81), O3 −2.66 (principal values −4.32, −1.94 and −1.74).", "Static permittivity, with the ions free and the cell held: 32.1 along b, and from 28.7 to 34.1 in the plane of a and c, with a mean of 31.6. Of the 26.9 that the ions add to the mean, 4.12 comes from the vibration at 184 cm⁻¹ (kinetic energy 48% O and 47% In), 3.44 from that at 175 cm⁻¹ (48% O, 34% In and 14% Nb) and 3.05 from that at 182 cm⁻¹ (54% In and 38% O). The lowest vibration that adds 0.1 or more is at 92 cm⁻¹ (82% Sr), and adds 0.50. The polar vibrations' mean frequency, weighted by what each adds and taken over inverse squares, is 163 cm⁻¹.", "Optical vibrations at Γ, without the longitudinal shift, run from 86 to 720 cm⁻¹, and number 57. The lowest one's kinetic energy is 67% Sr, 12% Nb and 12% O, and the highest one's 100% O. With the field that a long polar wave brings, the polar vibrations reach 667 cm⁻¹ at most, so the highest frequency is still the 720 of one that isn't polar."]}, "run_times": {"this_calculation": ["Our DFT code, BLYP DFPT Γ-point phonons, permittivity and Born charges with their ground state (20 atoms, 36 k-points, further k-points of its own for the field's response): 36 s on 16 vCPUs (AMD EPYC)."]}}